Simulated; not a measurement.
{"formula": "Ba4LaTi5O15", "space_group": "C2/m", "property": "band gap", "method": {"name": "HSE06, without phonons or spin–orbit coupling", "program": "dft", "known_error": "In our tests HSE06 left no gap in two magnets that are measured to have one of about 1 eV or more."}, "notes": ["The calculation keeps the crystal's symmetry, so it could miss a gap that needs orbitals or charges to order, or atoms to pair.", "The remaining notes are on the crystal's structure and ground state.", "r²SCAN+U can choose the wrong magnetic order, or give one to a crystal that really has none."], "caution": "Some of these results are doubtful; see the notes after them.", "values": {"band_gap_eV": 0.0, "sizes_of_the_largest_moments_within_atomic_spheres_μB": {"Ti": 0.16}}, "structure": {"cell": {"a": 16.888, "b": 5.644, "c": 6.898, "beta": 105.68}, "sites": [["Ba", "4i", 0.2003, 0, 0.8004], ["Ba", "4i", 0.3997, 0, 0.5968], ["La", "2a", 0, 0, 0], ["Ti", "2c", 0, 0, 0.5], ["Ti", "4i", 0.1998, 0, 0.3015], ["Ti", "4i", 0.4002, 0, 0.0977], ["O", "2b", 0, 0.5, 0], ["O", "4f", 0.25, 0.25, 0.5], ["O", "4i", 0.098, 0, 0.3948], ["O", "4i", 0.2993, 0, 0.1953], ["O", "8j", 0.0481, 0.2445, 0.7075], ["O", "8j", 0.1445, 0.2445, 0.0985]], "relaxed_in": "r²SCAN+U (U = 1.4 eV on Ti)", "starting_structure": "a guess, made by putting other elements into another crystal's structure, and relaxing or resizing it with learned potentials"}, "ground_state": {"method": "r²SCAN+U", "program": "dft", "energy_above_hull_meV_per_atom": 0, "band_gap_eV": 0.0, "magnetic_order": "ferromagnetic"}, "notes_on_the_results": {"notes": ["Those differ slightly, which adds to the error of any difference between the runs, and can by itself fail a check.", "It isn't counted as a half-metal in HSE06: the minority spin has a gap of 3.72 eV, but the Fermi level lies at or beyond its upper edge.", "The remaining notes are on the crystal's structure and ground state.", "The ground state's Fermi level lies about 0.4 eV above a gap of about 2.4 eV, with 1 electron between them for every 25 atoms. A functional without exact exchange, or a high symmetry, can spread out a carrier that the real crystal traps.", "The crystal comes out as a metal with its U, which suits insulators: a U favours moments, and an order of charges or orbitals that would open a gap can be missed."]}, "run_times": {"this_property": ["HSE06 single point with band energies (25 atoms, 48 k-points, bands at 10 k-points, spin-polarised): 86 s on 16 vCPUs (AMD EPYC).", "HSE06 single point with band energies (25 atoms, 48 k-points, bands at 10 k-points, spin-polarised): 2.1 min on 32 vCPUs (AMD EPYC).", "PBEsol+U single point (25 atoms, 9 k-points, spin-polarised): 19 s on 4 vCPUs (AMD EPYC).", "PBEsol+U search for the lowest filling of the orbitals (25 atoms, 9 k-points, spin-polarised, light settings): 3.1 min on 4 vCPUs (AMD EPYC).", "PBEsol+U single point (25 atoms, 9 k-points, spin-polarised): 13 s on 4 vCPUs (AMD EPYC).", "Together these used 1.8 vCPU-hours."]}}